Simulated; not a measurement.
{"formula": "BaAu2Ga3", "space_group": "P6/mmm", "property": "plasma frequency and Fermi velocity", "method": {"name": "r²SCAN", "program": "The DFT code and BoltzTraP2 26.3.1", "known_error": "In our tests on 28 metals, its plasma frequencies missed the measured ones by 13% in the median and were mostly too high, most of all in the magnets Fe and FeSn, at 1.7 and 2.6 times the measured."}, "notes": ["BoltzTraP2 interpolated the bands from 330 irreducible k-points. The sums over the Fermi surface are at 300 K, without spin–orbit coupling. The plasma frequency is Drude's, unscreened. All electrons are taken to have one mean free path λ, which isn't calculated. Correlations that make electrons heavier are left out."], "values": {"plasma_frequency_eV": 6.15, "rms_fermi_velocity_1e5_m_per_s": 9.24, "resistivity_times_mean_free_path_1e-16_ohm_m2": 12.5, "lowest_plasma_frequency_eV": 5.93, "highest_plasma_frequency_eV": 6.57, "resistivity_times_mean_free_path_along_best_axis_1e-16_ohm_m2": 11.8, "resistivity_times_mean_free_path_along_worst_axis_1e-16_ohm_m2": 13.0}, "structure": {"cell": {"a": 5.828, "c": 4.368}, "sites": [["Ba", "1a", 0, 0, 0], ["Au", "2c", "1/3", "2/3", 0], ["Ga", "3g", 0.5, 0, 0.5]], "relaxed_in": "r²SCAN", "starting_structure": "a calculated one from the Alexandria database"}, "ground_state": {"method": "r²SCAN", "program": "dft", "energy_above_hull_meV_per_atom": 100, "magnetic_order": "none"}, "notes_on_the_results": {"notes": ["The plasma frequency is 5.93 eV in the ab plane and 6.57 along c, with a root mean square of 6.15. On their own k-mesh, these sums have 0.36 states per eV and atom at the Fermi level.", "The resistivity times λ is 13.0 × 10⁻¹⁶ Ω m² in the ab plane and 11.8 along c, with a harmonic mean of 12.5."]}, "run_times": {"this_property": ["r²SCAN single point with band energies, 2 runs (6 atoms, 441 k-points): 24 s (bands at 60 k-points) and 24 s (bands at 128 k-points) on 4 vCPUs (Intel Xeon).", "r²SCAN single point with band energies, 3 runs (6 atoms, 441 k-points): from 7 s to 14 s (both of those: bands at 320 k-points) on 16 vCPUs, summing to 29 s.", "BoltzTraP2, band interpolation and Boltzmann transport, 3 runs (6 atoms, 6 bands): from 11 s (60 irreducible k-points) to 14 s (128 irreducible k-points) on 4 vCPUs (AMD EPYC), summing to 36 s.", "Together these used 13 vCPU-minutes."]}}